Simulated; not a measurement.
{"formula": "Al2Sn2Se5", "space_group": "C2/m", "property": "Bader charges", "method": {"name": "r²SCAN+rVV10, with Bader's analysis of the density", "program": "our DFT code", "known_error": "In our tests on over 100 crystals, our DFT code's and VASP's mean charges of an element differed by 0.01 e in the median, and by about 0.3 e at most, in perchlorates, where our DFT code's match a calculation with all the electrons."}, "notes": ["Sites are numbered by element in the order of the structure's list, and are given only where an element's atoms differ by 0.05 e or more.", "A Bader charge is not an oxidation state: in a salt it's usually smaller, and in an alloy it also counts how the atoms share the space.", "Our own script averages the atoms' charges, and gives any maximum of the density on a bond between two like atoms of a non-metal or metalloid to those atoms.", "The values leave out spin–orbit coupling."], "caution": "The crystal's structure or ground state is in some doubt; see the notes after the results.", "values": {"mean_charges_e": {"Al": 2.21, "Sn": 0.97, "Se": -1.27}, "charges_of_unlike_sites_e": {"Se1": -0.95, "Se2": -1.2, "Se3": -1.5}, "mean_basin_volumes_Å3": {"Al": 6.8, "Sn": 26.1, "Se": 38.5}}, "structure": {"cell": {"a": 15.021, "b": 3.971, "c": 9.963, "beta": 118.08}, "sites": [["Al", "4i", 0.2201, 0, 0.6006], ["Sn", "4i", 0.408, 0, 0.0961], ["Se", "2a", 0, 0, 0], ["Se", "4i", 0.2245, 0, 0.8334], ["Se", "4i", 0.3668, 0, 0.5567]], "relaxed_in": "r²SCAN+rVV10", "starting_structure": "a calculated one from the Alexandria database"}, "ground_state": {"method": "r²SCAN+rVV10", "program": "our DFT code", "energy_above_hull_meV_per_atom": 134, "magnetic_order": "none"}, "notes_on_the_results": {"notes": ["The remaining notes are on the crystal's structure and ground state.", "At its size, the gap in r²SCAN+rVV10 is typically 20 to 40% too narrow, by our tests, and can be under half the real one."]}, "run_times": {"this_property": ["Our DFT code, r²SCAN+rVV10 single point with Bader charges (9 atoms, 160 k-points): 23 s on 4 vCPUs (AMD EPYC)."]}}